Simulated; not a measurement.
{"formula": "Ca5Te3O14", "space_group": "Cmce", "property": "Bader charges", "method": {"name": "r²SCAN, with Bader's analysis of the density", "program": "our DFT code", "known_error": "In our tests on over 100 crystals, our DFT code's and VASP's mean charges of an element differed by 0.01 e in the median, and by about 0.3 e at most, in perchlorates, where our DFT code's match a calculation with all the electrons."}, "notes": ["Sites are numbered by element in the order of the structure's list, and are given only where an element's atoms differ by 0.05 e or more.", "A Bader charge is not an oxidation state: in a salt it's usually smaller, and in an alloy it also counts how the atoms share the space.", "Our own script averages the atoms' charges, and gives any maximum of the density on a bond between two like atoms of a non-metal or metalloid to those atoms.", "The values leave out spin–orbit coupling.", "The remaining notes are on the crystal's structure and ground state.", "The gap in r²SCAN is typically 20 to 30% too narrow, by our tests."], "values": {"mean_charges_e": {"Ca": 1.63, "Te": 3.45, "O": -1.32}, "charges_of_unlike_sites_e": {"O1": -1.29, "O2": -1.31, "O3": -1.33, "O4": -1.34}, "mean_basin_volumes_Å3": {"Ca": 11.9, "Te": 8.6, "O": 14.2}}, "structure": {"cell": {"a": 10.443, "b": 10.397, "c": 10.477}, "sites": [["Ca", "4a", 0, 0, 0], ["Ca", "8e", 0.25, 0.0178, 0.25], ["Ca", "8f", 0, 0.2457, 0.7738], ["Te", "4b", 0.5, 0, 0], ["Te", "8c", 0.25, 0.25, 0], ["O", "8f", 0, 0.0552, 0.6695], ["O", "16g", 0.1272, 0.1206, 0.4367], ["O", "16g", 0.143, 0.1798, 0.1295], ["O", "16g", 0.165, 0.1317, 0.8879]], "relaxed_in": "r²SCAN", "starting_structure": "a calculated one from the Materials Project"}, "ground_state": {"method": "r²SCAN", "program": "our DFT code", "energy_above_hull_meV_per_atom": 0, "magnetic_order": "none"}, "run_times": {"this_property": ["Our DFT code, r²SCAN single point with Bader charges (44 atoms, 72 k-points): 24 s on 16 vCPUs (AMD EPYC)."]}}